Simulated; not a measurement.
{"formula": "C22H26O6S", "space_group": "Amm2", "property": "band gap under pressure", "method": {"name": "r²SCAN+rVV10, from cells of slightly less and more volume with the shape and atoms relaxed, at 0 K", "program": "dft", "known_error": "In our tests of r²SCAN on nine mostly stiff crystals without moments, the gap's dE/d ln V was on average 1.0 eV from the measured one and its dE/dP 7 meV per GPa, though a soft crystal's error per GPa can be many times that."}, "notes": ["Its molecules, chains or layers are only weakly bound to one another, so the modulus, and any slope per GPa, is rough.", "The remaining notes are on the crystal's structure and ground state.", "In a crystal of molecules, the gap in r²SCAN+rVV10 was typically 35 to 45% narrower than by G₀W₀ in our tests."], "caution": "Some of these results are doubtful; see the notes after them.", "structure": {"cell": {"a": 20.183, "b": 10.602, "c": 4.952}, "sites": [["C", "4c", 0.069, 0, -0.0256], ["C", "4c", 0.1764, 0, 0.3227], ["C", "4c", 0.2316, 0, 0.5], ["C", "4c", 0.2805, 0, 0.6408], ["C", "4c", 0.3413, 0, 0.8011], ["C", "8f", 0.0951, 0.1146, 0.0605], ["C", "8f", 0.1491, 0.1143, 0.2328], ["C", "8f", 0.3451, 0.1183, 0.9771], ["H", "4c", 0.4358, 0, 0.708], ["H", "8f", 0.0727, 0.2025, -0.0041], ["H", "8f", 0.1707, 0.2024, 0.3004], ["H", "8f", 0.3034, 0.1214, 0.1171], ["H", "8f", 0.3444, 0.2029, 0.8519], ["H", "8f", 0.3906, 0.1151, 0.0966], ["H", "8f", 0.4629, 0.1932, 0.6237], ["O", "4c", 0.3946, 0, 0.6071], ["O", "4d", 0, 0.1182, 0.6094], ["O", "4e", 0.5, 0.1738, 0.7394], ["S", "2a", 0, 0, 0.7547]], "relaxed_in": "r²SCAN+rVV10", "starting_structure": "a measured one from the Crystallography Open Database"}, "values": {"gap_slope_with_pressure_meV_per_GPa": -115, "gap_slope_with_log_volume_eV": 1.26, "least_direct_gap_slope_with_log_volume_eV": 1.03, "hydrostatic_bulk_modulus_GPa": 11.0}, "ground_state": {"method": "r²SCAN+rVV10", "program": "dft", "energy_above_hull_meV_per_atom": 238, "band_gap_eV": 3.13, "magnetic_order": "none"}, "notes_on_the_results": {"notes": ["With 2% less and more volume (steps of 0.02 in ln V), and the shape and atoms relaxed, the pressure changes by +0.24 and −0.20 GPa, which is a bulk modulus of 11.0 GPa. Each 1% of volume changes a by 0.30%, b by 0.27% and c by 0.43%.", "The r²SCAN+rVV10 gap changes by −26 meV when squeezed and by +24 meV when stretched, so dE/d ln V is 1.26 eV and dE/dP is −115.1 meV per GPa.", "The least direct gap changes by −22 meV when squeezed and by +19 meV when stretched, so its dE/d ln V is 1.03 eV and its dE/dP is −94.3 meV per GPa.", "A small strain leads to a lower energy, so the structure may be unstable, and these results are for it with its symmetry kept.", "The remaining notes are on the crystal's structure and ground state.", "The crystal's relaxation moved far from the starting structure."]}, "run_times": {"this_property": ["r²SCAN+rVV10 relaxation in a fixed cell, 8 runs (55 atoms, 96 k-points): from 20 s (1 step) to 2.1 min (5 steps) on 16 vCPUs, summing to 8.8 min.", "r²SCAN+rVV10 single point with band energies, 3 runs (55 atoms, 24 k-points, bands at 32 k-points): 21 to 35 s each on 16 vCPUs (Intel Xeon), summing to 91 s.", "Together these used 2.8 vCPU-hours."]}}